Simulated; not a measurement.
{"material": "amorphous Ta₀.₉Ga₀.₁O₂.₄ on monolayer WSe₂", "family": "amorphous insulators on monolayer channels", "design": {"channel": "WSe2", "host": "Ta", "guest": "Ga", "share": 0.1, "nitrogen": 0}, "what": "one periodic stack of amorphous Ta₀.₉Ga₀.₁O₂.₄ and monolayer WSe₂, with two interfaces", "formula": "Ga3Ta31W12H8O86Se24", "method": "A stack is periodic, with one perfect trigonal prismatic sheet of 12 formula units between the two faces of a film of the insulator. The film was melted and quenched alone by the learned potential PET-MAD, with every mass set to 25 u, and four hydrogens on each face, which extra anions balance (two H₂O in an oxide). Restraints kept it within 21 Å, the anions apart, and each hydrogen on an anion near its face. That potential, with D3's dispersion, laid the sheet on the film and set the stack's height. Then r²SCAN+rVV10 relaxed its atoms for up to about eight steps at Γ, and r²SCAN at one other k-point lined up the sheet and the film's middle by the potentials at their atoms. The insulator's edges are medians over 6 cells of the glass alone, which PET-MAD quenched and r²SCAN relaxed. They are from PBE0 with 1/ε∞ of exact exchange, in one snapshot of PET-MAD's zero-point and 300 K vibrations. The sheet is cut from the 2H crystal, as r²SCAN+rVV10 relaxes that. Its edges are the free sheet's in HSE06, each moved as spin–orbit coupling moves r²SCAN's. The code is our DFT code, but for the crystal, the spin–orbit shifts and the glass's ε∞, which are VASP's.", "check_against_measurements": {"summary": "This method failed its check, against 20 barriers for holes by photoemission on MoS₂ and WS₂ of one or more layers. A change of insulator was 1.31 eV off (root mean square), where 0.5 was allowed and predicting no change gives 1.28. The values were 1.0 eV off, and the worst, one each of TiO₂ and ZnO, 2.5 eV. Three changes of channel on silica were 0.95 eV off, against 0.57. Six conduction edges by internal photoemission were from 0.4 eV too low to 1.4 eV too high. These figures are from before hydrogen was tethered to the anions in the melt. The channel's gap, which the barrier for electrons subtracts, is unchecked, as are the density, the permittivity and the bonds.", "properties": {}}, "caveats": ["The barriers rest on the dipoles of the film's faces, which the potential and the assumed amount of hydrogen set, and the standard errors leave that out. The potential feels no long-range field, and nothing keeps a film unpolarised. So a stack's barriers are for the film's middle, between faces whose own can differ by 2 eV. An insulator that is grown on a sheet may meet it quite differently, and its screening of the sheet's gap isn't included.", "A stack has a gap if r²SCAN gives it over 0.3 eV at its one k-point. The others are averaged in, and the mean is unsound if they are the majority.", "By our own rule, a cell is partly crystallised if its cations' strongest Bragg peak is over half a perfect crystal's. Glassy ones have 0.15 to 0.4 of it, and some lie between.", "The hybrid's gaps of these glasses can miss those of real films by about 2 eV either way. Silica's is 9.9 eV against a measured 8.9 (Afanas'ev and Stesmans, 2000).", "The quick quench leaves defects in some films, such as molecules of water, or silicon with under four anions."], "this_stack": {"electron_barrier_ev": 0.114, "hole_barrier_ev": 3.778, "r2scan_gap_at_one_k_point_ev": 1.665}, "mean_of_all_stacks": {"electron_barrier_ev": 0.244, "hole_barrier_ev": 3.649, "percent_with_a_gap": 100.0}, "partly_crystallised": false, "strongest_bragg_peak_of_the_cations": 0.265, "closest_pair_across_without_hydrogen": {"atoms": "Se–O", "angstrom": 2.89}, "hydrogens_on_no_anion": 0, "oxygens_with_two_or_more_hydrogens": 1, "quench_ps": 14.4, "structure_from_learned_potential": {"lattice_angstrom": [[11.424, 0.0, 0.0], [-5.712, 9.894, 0.0], [0.0, 0.0, 25.299]], "sites_fractional": [["W", 0.1497, 0.6358, 0.0791], ["Se", 0.8179, 0.303, 0.0123], ["Se", 0.8173, 0.3035, 0.1437], ["W", 0.3174, 0.9705, 0.0785], ["Se", 0.9848, 0.6377, 0.0131], ["Se", 0.9821, 0.636, 0.1442], ["W", 0.1505, 0.1368, 0.0782], ["Se", 0.8187, 0.8036, 0.0132], ["Se", 0.8172, 0.8044, 0.1438], ["W", 0.3175, 0.4707, 0.0784], ["Se", 0.9846, 0.1371, 0.0124], ["Se", 0.9842, 0.1369, 0.1441], ["W", 0.4842, 0.8033, 0.0792], ["Se", 0.151, 0.4706, 0.013], ["Se", 0.1506, 0.4697, 0.1445], ["W", 0.4838, 0.3026, 0.0772], ["Se", 0.151, 0.97, 0.0127], ["Se", 0.1511, 0.9709, 0.1443], ["W", 0.6511, 0.6372, 0.0784], ["Se", 0.3168, 0.3038, 0.0121], ["Se", 0.3184, 0.3036, 0.1432], ["W", 0.8179, 0.9708, 0.0782], ["Se", 0.4846, 0.6376, 0.0129], ["Se", 0.4848, 0.6365, 0.1444], ["W", 0.6509, 0.1363, 0.078], ["Se", 0.3167, 0.8019, 0.0141], ["Se", 0.3167, 0.8036, 0.1443], ["W", 0.8173, 0.4697, 0.0779], ["Se", 0.4838, 0.1351, 0.012], ["Se", 0.4847, 0.1378, 0.1436], ["W", 0.9844, 0.8042, 0.0789], ["Se", 0.6512, 0.4708, 0.0121], ["Se", 0.6496, 0.4684, 0.1427], ["W", 0.9844, 0.3032, 0.0783], ["Se", 0.6496, 0.9683, 0.013], ["Se", 0.6516, 0.9709, 0.1443], ["Ta", 0.2205, 0.2349, 0.6809], ["O", 0.1155, 0.2399, 0.7448], ["Ta", 0.845, 0.1734, 0.7191], ["O", 0.1798, 0.8279, 0.7423], ["O", 0.6454, 0.0165, 0.7317], ["O", 0.5591, 0.2144, 0.755], ["O", 0.8299, 0.779, 0.4229], ["O", 0.7248, 0.8401, 0.7911], ["O", 0.1434, 0.3523, 0.4228], ["O", 0.4108, 0.4221, 0.4087], ["Ga", 0.5239, 0.582, 0.5384], ["O", 0.6016, 0.7795, 0.5203], ["O", 0.8764, 0.03, 0.6955], ["O", 0.2759, 0.1586, 0.4431], ["O", 0.243, 0.2426, 0.8414], ["Ta", 0.5671, 0.8351, 0.7636], ["O", 0.0165, 0.7233, 0.2728], ["Ta", 0.604, 0.4098, 0.7234], ["O", 0.6239, 0.6026, 0.4733], ["O", 0.0669, 0.6349, 0.453], ["O", 0.6865, 0.958, 0.4165], ["Ta", 0.3893, 0.6786, 0.3707], ["Ta", 0.0685, 0.4873, 0.6423], ["O", 0.3007, 0.4258, 0.677], ["Ta", 0.5572, 0.0133, 0.6585], ["O", 0.058, 0.6088, 0.7022], ["O", 0.0721, 0.877, 0.4609], ["Ta", 0.7961, 0.9664, 0.8512], ["O", 0.127, 0.2077, 0.5117], ["O", 0.7266, 0.2287, 0.4389], ["O", 0.5122, 0.1094, 0.602], ["O", 0.7811, 0.5076, 0.4253], ["Ga", 0.0573, 0.2392, 0.5687], ["O", 0.5834, 0.919, 0.6045], ["O", 0.5981, 0.9301, 0.8357], ["Ga", 0.4759, 0.0592, 0.5268], ["O", 0.3728, 0.5773, 0.3119], ["O", 0.2331, 0.917, 0.377], ["O", 0.7491, 0.3623, 0.5508], ["O", 0.8283, 0.9613, 0.4927], ["O", 0.4812, 0.4638, 0.2614], ["O", 0.8745, 0.6537, 0.5204], ["O", 0.8693, 0.1691, 0.5565], ["Ta", 0.5837, 0.0313, 0.3942], ["O", 0.6652, 0.1667, 0.3423], ["O", 0.9732, 0.3848, 0.4856], ["O", 0.9759, 0.6368, 0.8102], ["O", 0.816, 0.3009, 0.7632], ["O", 0.9434, 0.4129, 0.3793], ["Ta", 0.26, 0.7203, 0.7321], ["O", 0.1376, 0.6276, 0.8989], ["O", 0.5913, 0.1588, 0.8626], ["Ta", 0.5973, 0.5061, 0.4053], ["O", 0.9885, 0.0438, 0.8546], ["O", 0.685, 0.604, 0.3439], ["O", 0.2904, 0.6088, 0.4332], ["Ta", 0.4486, 0.9743, 0.8454], ["O", 0.3639, 0.4432, 0.5141], ["Ta", 0.9709, 0.6875, 0.7405], ["O", 0.9521, 0.5396, 0.6091], ["O", 0.6096, 0.4838, 0.5714], ["O", 0.8283, 0.9228, 0.6009], ["O", 0.4862, 0.6233, 0.6057], ["Ta", 0.0432, 0.522, 0.8421], ["Ta", 0.8, 0.2621, 0.5099], ["O", 0.0703, 0.3656, 0.8446], ["O", 0.7931, 0.0884, 0.9026], ["O", 0.089, 0.1768, 0.6298], ["O", 0.5772, 0.3358, 0.3827], ["O", 0.986, 0.3348, 0.6841], ["Ta", 0.151, 0.7727, 0.3282], ["O", 0.7895, 0.4413, 0.3068], ["O", 0.7466, 0.8162, 0.8969], ["O", 0.3369, 0.0415, 0.8143], ["Ta", 0.4416, 0.6088, 0.6754], ["O", 0.4593, 0.8683, 0.3591], ["O", 0.4005, 0.0095, 0.6903], ["O", 0.2533, 0.6132, 0.666], ["O", 0.6519, 0.4342, 0.8024], ["O", 0.2988, 0.9415, 0.515], ["O", 0.1925, 0.0659, 0.7114], ["O", 0.9347, 0.8271, 0.7202], ["O", 0.8214, 0.6992, 0.6274], ["O", 0.6418, 0.067, 0.5181], ["O", 0.3536, 0.2476, 0.6226], ["O", 0.7491, 0.6275, 0.239], ["Ta", 0.83, 0.6205, 0.2976], ["O", 0.457, 0.0385, 0.4382], ["Ta", 0.7291, 0.9621, 0.5528], ["Ta", 0.6995, 0.8083, 0.4511], ["O", 0.1754, 0.5902, 0.7865], ["O", 0.8745, 0.1211, 0.7929], ["Ta", 0.2623, 0.3168, 0.4629], ["O", 0.4799, 0.2253, 0.5221], ["O", 0.1837, 0.6374, 0.3529], ["O", 0.972, 0.7063, 0.3669], ["O", 0.3963, 0.8495, 0.7847], ["O", 0.6321, 0.3553, 0.6554], ["O", 0.8006, 0.5486, 0.7213], ["O", 0.554, 0.7043, 0.3978], ["O", 0.8557, 0.4046, 0.8615], ["Ta", 0.3553, 0.0941, 0.7421], ["Ta", 0.0745, 0.2151, 0.8166], ["Ta", 0.8084, 0.5641, 0.5824], ["O", 0.736, 0.1654, 0.6591], ["O", 0.3529, 0.8788, 0.8997], ["Ta", 0.8224, 0.8531, 0.6711], ["Ta", 0.0896, 0.4885, 0.426], ["O", 0.646, 0.7796, 0.6941], ["O", 0.4497, 0.8151, 0.6912], ["Ta", 0.7485, 0.3469, 0.3739], ["Ta", 0.9398, 0.6932, 0.4446], ["Ta", 0.7014, 0.3051, 0.8158], ["O", 0.2854, 0.8568, 0.275], ["O", 0.3986, 0.2813, 0.7279], ["O", 0.4263, 0.6511, 0.7552], ["O", 0.1084, 0.4165, 0.5847], ["Ta", 0.2566, 0.989, 0.4484], ["O", 0.5507, 0.5304, 0.7022], ["Ta", 0.5133, 0.2864, 0.592], ["H", 0.5754, 0.526, 0.2504], ["H", 0.4331, 0.414, 0.2303], ["H", 0.2794, 0.8459, 0.2371], ["H", 0.4146, 0.5306, 0.2918], ["H", 0.7293, 0.1203, 0.9023], ["H", 0.2179, 0.7208, 0.9016], ["H", 0.7231, 0.728, 0.884], ["H", 0.2697, 0.1783, 0.8519]]}, "structure_after_r2scan": {"lattice_angstrom": [[11.424, 0.0, 0.0], [-5.712, 9.894, 0.0], [0.0, 0.0, 25.299]], "sites_fractional": [["W", 0.1336, 0.5959, 0.0763], ["Se", 0.8022, 0.2652, 0.0096], ["Se", 0.8021, 0.2636, 0.1413], ["W", 0.3022, 0.9317, 0.0757], ["Se", 0.9683, 0.5973, 0.01], ["Se", 0.9674, 0.5968, 0.1424], ["W", 0.135, 0.097, 0.0754], ["Se", 0.8035, 0.7632, 0.0102], ["Se", 0.8029, 0.767, 0.1408], ["W", 0.3023, 0.4319, 0.0755], ["Se", 0.9699, 0.098, 0.0087], ["Se", 0.9685, 0.0973, 0.1412], ["W", 0.4697, 0.7643, 0.076], ["Se", 0.1356, 0.4317, 0.0094], ["Se", 0.135, 0.4297, 0.1418], ["W", 0.4692, 0.2639, 0.0751], ["Se", 0.1355, 0.9303, 0.0094], ["Se", 0.1359, 0.9316, 0.142], ["W", 0.6356, 0.5972, 0.0758], ["Se", 0.3019, 0.2645, 0.0095], ["Se", 0.3025, 0.2645, 0.141], ["W", 0.8025, 0.932, 0.0746], ["Se", 0.4695, 0.5983, 0.0096], ["Se", 0.4695, 0.5979, 0.1419], ["W", 0.6349, 0.0972, 0.0752], ["Se", 0.3013, 0.7627, 0.0111], ["Se", 0.3017, 0.7642, 0.1416], ["W", 0.8016, 0.431, 0.0758], ["Se", 0.4682, 0.097, 0.0091], ["Se", 0.4694, 0.098, 0.1415], ["W", 0.9698, 0.7643, 0.0761], ["Se", 0.6358, 0.4312, 0.0093], ["Se", 0.6342, 0.4295, 0.1414], ["W", 0.9693, 0.2641, 0.0752], ["Se", 0.634, 0.9299, 0.0091], ["Se", 0.6368, 0.9319, 0.1414], ["Ta", 0.2255, 0.2483, 0.681], ["O", 0.1111, 0.2515, 0.7423], ["Ta", 0.8544, 0.1871, 0.7195], ["O", 0.1872, 0.8436, 0.7426], ["O", 0.6532, 0.0281, 0.7316], ["O", 0.5656, 0.2277, 0.7543], ["O", 0.8255, 0.7764, 0.4251], ["O", 0.7315, 0.8549, 0.7921], ["O", 0.1518, 0.3685, 0.4233], ["O", 0.4211, 0.4352, 0.4128], ["Ga", 0.5233, 0.5919, 0.5396], ["O", 0.603, 0.7953, 0.5207], ["O", 0.8798, 0.0423, 0.6938], ["O", 0.2762, 0.1678, 0.4418], ["O", 0.2494, 0.2523, 0.8347], ["Ta", 0.574, 0.8494, 0.7648], ["O", 0.0151, 0.7501, 0.2767], ["Ta", 0.6105, 0.4231, 0.7232], ["O", 0.6247, 0.6151, 0.4767], ["O", 0.0701, 0.6406, 0.4611], ["O", 0.6929, 0.9688, 0.4172], ["Ta", 0.3944, 0.6913, 0.3725], ["Ta", 0.0745, 0.5024, 0.6421], ["O", 0.3073, 0.4391, 0.6773], ["Ta", 0.564, 0.0282, 0.6598], ["O", 0.0659, 0.6258, 0.7013], ["O", 0.0754, 0.886, 0.4597], ["Ta", 0.8011, 0.9797, 0.8533], ["O", 0.1281, 0.217, 0.5111], ["O", 0.7275, 0.2388, 0.4396], ["O", 0.5187, 0.1218, 0.6016], ["O", 0.7806, 0.5156, 0.4291], ["Ga", 0.0628, 0.254, 0.5682], ["O", 0.5947, 0.9351, 0.6066], ["O", 0.6035, 0.942, 0.8364], ["Ga", 0.4792, 0.0701, 0.5269], ["O", 0.3755, 0.5882, 0.3144], ["O", 0.2355, 0.9271, 0.3751], ["O", 0.7501, 0.3729, 0.5513], ["O", 0.8346, 0.9714, 0.4933], ["O", 0.4654, 0.4568, 0.2657], ["O", 0.877, 0.6653, 0.523], ["O", 0.8726, 0.1802, 0.5575], ["Ta", 0.5928, 0.0461, 0.3958], ["O", 0.6718, 0.1794, 0.3432], ["O", 0.9765, 0.3915, 0.4865], ["O", 0.9823, 0.6497, 0.81], ["O", 0.822, 0.3128, 0.7641], ["O", 0.9468, 0.4244, 0.3829], ["Ta", 0.2666, 0.7342, 0.733], ["O", 0.1436, 0.6399, 0.8992], ["O", 0.5987, 0.1724, 0.8621], ["Ta", 0.6087, 0.5267, 0.4066], ["O", 0.9947, 0.0599, 0.8549], ["O", 0.6911, 0.6191, 0.3431], ["O", 0.3, 0.6247, 0.4362], ["Ta", 0.4545, 0.9873, 0.8468], ["O", 0.3631, 0.4512, 0.5167], ["Ta", 0.9777, 0.7022, 0.7406], ["O", 0.9536, 0.5498, 0.6098], ["O", 0.61, 0.4937, 0.5717], ["O", 0.8342, 0.9319, 0.6005], ["O", 0.4906, 0.6371, 0.6062], ["Ta", 0.049, 0.5352, 0.8429], ["Ta", 0.8034, 0.2737, 0.5104], ["O", 0.0753, 0.3783, 0.8437], ["O", 0.8, 0.1054, 0.9021], ["O", 0.0958, 0.1911, 0.6292], ["O", 0.585, 0.3557, 0.381], ["O", 0.9905, 0.3505, 0.6834], ["Ta", 0.1515, 0.7787, 0.3288], ["O", 0.8, 0.4537, 0.3077], ["O", 0.7552, 0.8332, 0.8987], ["O", 0.3438, 0.0549, 0.8152], ["Ta", 0.4477, 0.6232, 0.6763], ["O", 0.4665, 0.8808, 0.3613], ["O", 0.406, 0.0247, 0.69], ["O", 0.2595, 0.625, 0.6677], ["O", 0.6563, 0.4466, 0.8017], ["O", 0.3026, 0.9527, 0.5137], ["O", 0.1968, 0.0803, 0.7125], ["O", 0.9407, 0.8414, 0.7208], ["O", 0.8203, 0.7074, 0.6293], ["O", 0.6449, 0.0762, 0.5177], ["O", 0.3579, 0.2574, 0.623], ["O", 0.7377, 0.6111, 0.2372], ["Ta", 0.8272, 0.6278, 0.2954], ["O", 0.4601, 0.0504, 0.4371], ["Ta", 0.7358, 0.975, 0.5535], ["Ta", 0.7026, 0.8189, 0.4531], ["O", 0.1823, 0.6046, 0.787], ["O", 0.8783, 0.1318, 0.7927], ["Ta", 0.267, 0.3281, 0.4634], ["O", 0.4811, 0.2353, 0.5216], ["O", 0.1834, 0.6439, 0.3587], ["O", 0.9788, 0.7033, 0.3716], ["O", 0.4039, 0.866, 0.7846], ["O", 0.6396, 0.3713, 0.6543], ["O", 0.808, 0.5599, 0.7216], ["O", 0.56, 0.7128, 0.3984], ["O", 0.861, 0.4187, 0.8625], ["Ta", 0.3605, 0.1071, 0.7431], ["Ta", 0.0783, 0.2274, 0.8155], ["Ta", 0.8087, 0.5725, 0.5839], ["O", 0.7413, 0.1825, 0.6612], ["O", 0.3587, 0.8902, 0.9005], ["Ta", 0.8269, 0.8636, 0.6712], ["Ta", 0.0976, 0.5045, 0.4274], ["O", 0.651, 0.7928, 0.6946], ["O", 0.4548, 0.8294, 0.6913], ["Ta", 0.7532, 0.3601, 0.3741], ["Ta", 0.9455, 0.7005, 0.4467], ["Ta", 0.7091, 0.3198, 0.8166], ["O", 0.2811, 0.83, 0.2748], ["O", 0.4042, 0.2941, 0.7273], ["O", 0.4315, 0.6652, 0.7553], ["O", 0.115, 0.4308, 0.5848], ["Ta", 0.2609, 0.0001, 0.447], ["O", 0.5573, 0.5442, 0.7024], ["Ta", 0.5168, 0.297, 0.5916], ["H", 0.5558, 0.5126, 0.2504], ["H", 0.4094, 0.4, 0.2373], ["H", 0.2965, 0.8173, 0.2382], ["H", 0.4093, 0.5346, 0.2934], ["H", 0.7449, 0.1471, 0.9059], ["H", 0.2241, 0.733, 0.9029], ["H", 0.7414, 0.7434, 0.8953], ["H", 0.2756, 0.193, 0.8514]]}, "definitions": "The barrier for holes is the channel's valence edge less the insulator's, and that for electrons is the insulator's conduction edge less the channel's. By our own rule, the glass's valence edge passes over one filled level for every 20 anions, which in oxides usually puts it 0.2 to 0.7 eV under the highest, and with nitrogen can put it further. Its conduction edge passes over up to as many empty levels that are spread over fewer than ten atoms.", "run_times": ["r²SCAN and HSE06 on the channel in our DFT code, 2 runs (3 to 12 atoms): 24 to 45 s each on 16 vCPUs (AMD EPYC, Intel Xeon).", "melt, quench and vibrations of the glass with PET-MAD, 6 runs (102 atoms): 1,835 to 2,426 s each on 4 vCPUs (AMD EPYC).", "r²SCAN relaxation of the glass in our DFT code, 6 runs (102 atoms): 229 to 603 s each on 16 vCPUs (AMD EPYC).", "levels of the glass in our DFT code, once with HSE06 and twice with dielectric-dependent PBE0, 6 runs (102 atoms): 253 to 460 s each on 16 vCPUs (AMD EPYC, Intel Xeon).", "melt and quench of the film with PET-MAD, 16 runs (128 atoms): 971 to 2,256 s each on 4 vCPUs (AMD EPYC, Intel Xeon).", "relaxation of the sheet on the film with PET-MAD and D3, 16 runs (164 atoms): 318 to 765 s each on 4 vCPUs (AMD EPYC, Intel Xeon).", "r²SCAN+rVV10 relaxation of the stack in our DFT code, 16 runs (164 atoms): 89 to 148 s each on 16 vCPUs (AMD EPYC)."]}